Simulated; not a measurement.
{"formula": "Rb2Sn2BiSb", "space_group": "P3m1", "property": "band gap", "method": {"name": "HSE06, without phonons or spin–orbit coupling, but for the values that name the coupling", "program": "dft", "known_error": "In our tests on 27 semiconductors to which it gave under 1 eV, HSE06 missed the measured gap by 0.2 eV on average."}, "notes": ["HSE06's band edges were sought on its k-mesh, at points where the ground state's bands lie at or near their edges, and where its own levels pointed to a narrower gap. So a place that symmetry doesn't fix is usually taken from those bands, and is only rough.", "The change that spin–orbit coupling makes to the gap is from HSE06 made self-consistent with it.", "The gap with the coupling is the one to compare with measurement.", "In our tests on 16 gaps under 4 eV, HSE06 with the coupling was 0.2 eV narrower than measured on average, and it can be 1 eV narrower in an ionic crystal.", "Coordinates of k are in the reciprocal axes of the conventional cell.", "The remaining notes are on the crystal's structure and ground state.", "The ground state's two gaps alone don't show whether spin–orbit coupling has inverted the bands."], "caution": "Some of these results are doubtful; see the notes after them.", "values": {"band_gap_eV": 0.35, "gap_type": "indirect", "valence_top_at": "near k = (0.04, 0.02, 0)", "conduction_bottom_at": "Γ", "least_direct_gap_eV": 0.43, "least_direct_gap_at": "Γ", "band_gap_with_spin_orbit_eV": 0.09, "least_direct_gap_with_spin_orbit_eV": 0.12}, "structure": {"cell": {"a": 4.472, "c": 13.551}, "sites": [["Rb", "1a", 0, 0, 0], ["Rb", "1b", "1/3", "2/3", 0.4949], ["Sn", "1c", "2/3", "1/3", 0.2937], ["Sn", "1c", "2/3", "1/3", 0.7987], ["Bi", "1a", 0, 0, 0.6897], ["Sb", "1b", "1/3", "2/3", 0.1913]], "relaxed_in": "r²SCAN+rVV10", "starting_structure": "a calculated one from the Open Quantum Materials Database"}, "ground_state": {"method": "r²SCAN+rVV10", "program": "dft", "energy_above_hull_meV_per_atom": 1, "band_gap_eV": 0.26, "band_gap_with_spin_orbit_eV": 0.06, "magnetic_order": "none"}, "notes_on_the_results": {"notes": ["At their nearest, the two edges' k-points lie 0.08 Å⁻¹ apart.", "In so narrow a gap the coupling may have inverted the bands, which this calculation doesn't check."]}, "run_times": {"this_property": ["HSE06 single point with band energies, 4 runs (6 atoms): from 12 s (54 k-points, bands at 2 k-points) to 53 s (72 k-points, bands at 2 k-points) on 16 vCPUs, summing to 2.0 min.", "HSE06+SOC single point with band energies, 4 runs (6 atoms, 54 k-points): from 5.2 min to 16 min (both of those: bands at 21 k-points) on 16 vCPUs, summing to 34 min.", "Together these used 9.5 vCPU-hours."]}}